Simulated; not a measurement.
{"formula": "Zr4ZnGeC2", "space_group": "P-6m2", "property": "Bader charges", "method": {"name": "r²SCAN, with Bader's analysis of the density", "program": "our DFT code", "known_error": "In our tests on over 100 crystals, our DFT code's and VASP's mean charges of an element differed by 0.01 e in the median, and by about 0.3 e at most, in perchlorates, where our DFT code's match a calculation with all the electrons."}, "notes": ["A Bader charge is not an oxidation state: in a salt it's usually smaller, and in an alloy it also counts how the atoms share the space.", "Our own script averages the atoms' charges, and gives any maximum of the density on a bond between two like atoms of a non-metal or metalloid to those atoms.", "Electrons between the atoms, as in an electride, count as an atom's unless the density has a maximum there."], "values": {"mean_charges_e": {"Zr": 1.65, "Zn": -1.07, "Ge": -1.16, "C": -2.19}, "mean_basin_volumes_Å3": {"Zr": 14.0, "Zn": 24.8, "Ge": 24.5, "C": 14.7}}, "structure": {"cell": {"a": 3.332, "c": 14}, "sites": [["Zr", "2g", 0, 0, 0.3453], ["Zr", "2h", "1/3", "2/3", 0.1638], ["Zn", "1a", 0, 0, 0], ["Ge", "1d", "1/3", "2/3", 0.5], ["C", "2i", "2/3", "1/3", 0.2543]], "relaxed_in": "r²SCAN", "starting_structure": "a calculated one from the Open Quantum Materials Database"}, "ground_state": {"method": "r²SCAN", "program": "our DFT code", "energy_above_hull_meV_per_atom": 123, "magnetic_order": "none"}, "run_times": {"this_property": ["Our DFT code, r²SCAN single point with Bader charges (8 atoms, 900 k-points): 47 s on 4 vCPUs (Intel Xeon)."]}}